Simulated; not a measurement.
{"formula": "Mn5Co3", "space_group": "Cmmm", "property": "plasma frequency and Fermi velocity", "method": {"name": "r²SCAN", "program": "The DFT code and BoltzTraP2 26.3.1", "known_error": "In our tests on 28 metals, its plasma frequencies missed the measured ones by 13% in the median and were mostly too high, most of all in the magnets Fe and FeSn, at 1.7 and 2.6 times the measured."}, "notes": ["BoltzTraP2 interpolated the bands from 324 irreducible k-points. The sums over the Fermi surface are at 300 K, without spin–orbit coupling. The plasma frequency is Drude's, unscreened. All electrons are taken to have one mean free path λ, which isn't calculated. Correlations that make electrons heavier are left out.", "These are the figures of the magnetic order that is given, and can change much with that order.", "The remaining notes are on the crystal's structure and ground state.", "r²SCAN puts the magnetic metals Cr, Fe and Co too low in energy beside many of their compounds, so one that has been made can seem unstable, most of all where that element is among its competing phases.", "r²SCAN can give a metal moments that are too large, or that the real one lacks, and can choose the wrong order.", "r²SCAN's large moments on Mn made several metals' volumes over 5% too large in our tests."], "caution": "The crystal's structure or ground state is in some doubt; see the notes after the results.", "values": {"plasma_frequency_eV": 2.54, "rms_fermi_velocity_1e5_m_per_s": 3.5, "resistivity_times_mean_free_path_1e-16_ohm_m2": 28.8, "lowest_plasma_frequency_eV": 2.41, "highest_plasma_frequency_eV": 2.73, "resistivity_times_mean_free_path_along_best_axis_1e-16_ohm_m2": 26.1, "resistivity_times_mean_free_path_along_worst_axis_1e-16_ohm_m2": 31.6, "spin_polarisation_of_current_percent": 99}, "structure": {"cell": {"a": 8.179, "b": 5.862, "c": 4.084}, "sites": [["Mn", "2a", 0, 0, 0], ["Mn", "4e", 0.25, 0.25, 0], ["Mn", "4j", 0, 0.2642, 0.5], ["Co", "2b", 0.5, 0, 0], ["Co", "4h", 0.2458, 0, 0.5]], "relaxed_in": "r²SCAN", "starting_structure": "a calculated one from the Alexandria database"}, "ground_state": {"method": "r²SCAN", "program": "dft", "energy_above_hull_meV_per_atom": 53, "magnetic_order": "ferrimagnetic"}, "notes_on_the_results": {"notes": ["The plasma frequency is 2.73 eV along c, 2.46 along b and 2.41 along a, with a root mean square of 2.54.", "The resistivity times λ is 26.1 × 10⁻¹⁶ Ω m² along c, 29.2 along b and 31.6 along a, with a harmonic mean of 28.8.", "The mean plasma frequency is 2.53 eV for the majority spin and 0.20 eV for the minority spin, which add in squares. In these sums the two spins have 0.23 and 0.01 states per eV and atom, with root-mean-square velocities of 3.58 and 1.24 × 10⁵ m/s. With one relaxation time, the current's spin polarisation is 99%, in favour of the majority spin.", "The remaining notes are on the crystal's structure and ground state.", "The crystal's relaxation moved far from the starting structure."]}, "run_times": {"this_property": ["r²SCAN single point with band energies, 3 runs (8 atoms, 864 k-points, spin-polarised): from 13 s (bands at 320 k-points) to 23 s (bands at 324 k-points) on 16 vCPUs (AMD EPYC), summing to 51 s.", "BoltzTraP2, band interpolation and Boltzmann transport, 2 runs (8 atoms, 13 bands): 5 s (137 irreducible k-points) and 7 s (324 irreducible k-points) on 4 vCPUs (Intel Xeon).", "Together these used 14 vCPU-minutes."]}}